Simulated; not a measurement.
{"formula": "La3PtBi", "space_group": "Cmcm", "property": "Bader charges", "method": {"name": "r²SCAN+rVV10, with Bader's analysis of the density", "program": "our DFT code", "known_error": "In our tests on over 100 crystals, our DFT code's and VASP's mean charges of an element differed by 0.01 e in the median, and by about 0.3 e at most, in perchlorates, where our DFT code's match a calculation with all the electrons."}, "notes": ["Sites are numbered by element in the order of the structure's list, and are given only where an element's atoms differ by 0.05 e or more.", "A Bader charge is not an oxidation state: in a salt it's usually smaller, and in an alloy it also counts how the atoms share the space.", "Our own script averages the atoms' charges, and gives any maximum of the density on a bond between two like atoms of a non-metal or metalloid to those atoms.", "Electrons between the atoms, as in an electride, count as an atom's unless the density has a maximum there.", "The values leave out spin–orbit coupling.", "The remaining notes are on the crystal's structure and ground state.", "r²SCAN+rVV10 can give a metal moments that are too large, or that the real one lacks, and can choose the wrong order."], "values": {"mean_charges_e": {"La": 1.23, "Pt": -2.06, "Bi": -1.64}, "charges_of_unlike_sites_e": {"La1": 1.28, "La2": 1.21}, "mean_basin_volumes_Å3": {"La": 26.5, "Pt": 34.5, "Bi": 43.5}}, "structure": {"cell": {"a": 4.662, "b": 12.165, "c": 11.105}, "sites": [["La", "4c", 0, 0.0475, 0.25], ["La", "8f", 0, 0.3485, 0.0432], ["Pt", "4a", 0, 0, 0], ["Bi", "4c", 0, 0.7541, 0.25]], "relaxed_in": "r²SCAN+rVV10", "starting_structure": "a calculated one from the Open Quantum Materials Database"}, "ground_state": {"method": "r²SCAN+rVV10", "program": "our DFT code", "energy_above_hull_meV_per_atom": 59, "magnetic_order": "ferromagnetic", "kind_of_order_is_decided_in_this_method": false}, "notes_on_the_results": {"notes": ["The remaining notes are on the crystal's structure and ground state.", "Another structure of this formula, one from Alexandria in space group Pnma, lies 48 meV per atom below the crystal."]}, "run_times": {"this_property": ["Our DFT code, r²SCAN+rVV10 single point with Bader charges (10 atoms, 288 k-points, spin-polarised): 1.8 min on 16 vCPUs (Intel Xeon)."]}}